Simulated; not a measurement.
{"property": "migration barrier of a dopant or an impurity", "host": "GaAs", "host_structure": "zinc-blende", "guest": "Zr", "defect": "interstitial Zr", "charge": 2, "unpaired_electrons": 2, "choice_of_charge": "A rough first look in r²SCAN tried the charges +2, +1 and 0. This one was taken as the lowest of those over part of the gap. It needn't be the stable one at a given Fermi level.", "definition": "The highest point of the lowest path that was found on which the guest can travel without end in at least one direction, counted from the defect's lowest form (a form is a relaxed local minimum), at a fixed charge and spin. As for diffusion in equilibrium, the path needn't pass through that form, though a guest that starts there has to get out of it first. The guest may take a host atom's site while that atom stays beside it (within 3.3 Å for the lowest form, unless the path has a lower one, and about 4.7 Å on the way, or 0.3 Å more in the larger cell). It leaves out the energy to form the defect, and any trapping at others.", "method": "Plane-wave PAW DFT in our DFT code, on the host's r²SCAN lattice, with the supercell fixed and all atoms free. Forms were relaxed from many starts and joined by climbing-image elastic bands, in r²SCAN at 420 eV, in 64 sites with 2×2×2 k-points. The search then went on from its low forms and hops in 216 sites with one mean-value k-point. In all it took 151 relaxations and 90 bands in r²SCAN. r²SCAN's barrier is from single points on the deciding structures, at 520 eV with 2×2×2 k-points. HSE06's adds to each of those the change from r²SCAN to HSE06 in the 64-site cell, where both relaxed the forms and the bands. HSE06 had no search of its own. The number of unpaired electrons was held, and a path on which it changes could be lower. A charged cell has a uniform background, and no correction, which would nearly cancel in a barrier. There is no zero-point, thermal, spin–orbit or added dispersion term.", "known_errors": "Against measured barriers of interstitials, r²SCAN missed 13 in covalent semiconductors, mostly silicon, by 0.11 eV on average (at worst 0.75 too low); 5 of H, Li and He in TiO₂, SnO₂ and In₂O₃ by 0.42 eV on average (at worst 1.15 too low); and 10 loosely measured ones, most in nitrides, by 0.43 eV on average (at worst 1.15 too low). HSE06 did about as well. None was of a halogen or in HfO₂, ZrO₂ or Al₂O₃, and a measured barrier can include trapping or be along a harder direction. The search can miss a lower form or path. A second one, with other random starts and twice the effort, moved 3 of 97 barriers by over 0.1 eV. VASP, on the same structures, came within 0.02 eV of 18 r²SCAN barriers of closed-shell defects in hosts with a gap, on average, and 0.11 at worst.", "doubts": ["Some of these results are doubtful; see the notes after them."], "migration_barrier_eV": {"r2SCAN": 1.81, "HSE06": 1.93}, "r2SCAN_barrier_is_for_travel": "in all three dimensions", "directions": {"about": "These are r²SCAN's as relaxed, and those by extent count from form A. Directions and planes are in the conventional cell, and stand for their equivalents, which together may span more dimensions than one path does. All but the lowest had a lighter search, and so are upper bounds.", "r2SCAN_barriers_by_extent_of_travel_eV": {"in all three dimensions": 1.83}}, "path": {"about": "Structures and energies here are r²SCAN's as relaxed, before the final single points, and energies count from form A. A letter stands for all of a form's copies by symmetry, and a hop may be taken either way. Up to five of the lowest forms are listed, with those on the path. Other atoms than those named may lie well off their sites.", "forms": {"A": {"r2SCAN_energy_eV": 0.0, "is": "Zr between the sites. Nearest to the guest are 4 Ga at 2.68 to 2.77 Å and 6 As at 2.80 to 2.93 Å."}, "B": {"r2SCAN_energy_eV": 0.6, "is": "Zr between the sites. Nearest to the guest are 4 As at 2.59 to 2.62 Å, 1 Ga at 2.74 Å and 5 Ga at 3.02 to 3.12 Å."}, "C": {"r2SCAN_energy_eV": 1.55, "is": "Zr on a site of Ga, with a displaced Ga atom 2.7 Å from it. Nearest to the guest are 4 As at 2.62 to 2.66 Å and 1 Ga at 2.66 Å."}, "D": {"r2SCAN_energy_eV": 1.56, "is": "Zr on a site of Ga, with a displaced Ga atom 2.9 Å from it. Nearest to the guest are 4 As at 2.59 to 2.68 Å and 1 Ga at 2.86 Å."}}, "hops": [{"hop": 1, "between": ["A", "B"], "largest_moves": "Zr by 2.4 Å", "r2SCAN_energies_along_it_eV": [0.0, 0.14, 0.84, 1.83, 1.23, 0.6, 0.6], "is_the_highest": true, "its_moments_or_occupations_change_on_the_way": true}], "a_sequence_of_hops_that_repeats": [1, 1], "at_the_highest_saddle": "Nearest to the guest are 3 As at 2.58 to 2.62 Å and 3 Ga at 2.62 to 2.75 Å."}, "other_spins_with_energies_over_this_lowest_form": [{"unpaired_electrons": 0, "is_a_closed_shell": true, "lowest_form_eV": {"r2SCAN": 0.17, "HSE06": 0.18}, "top_of_its_path_eV": {"r2SCAN": 1.2, "HSE06": 1.32}}], "r2SCAN_as_relaxed_by_sites_in_the_supercell_eV": {"64": 1.87, "216": 1.83, "64, for the larger cell's form and saddle": 1.87}, "structures": {"about": "The cells are the host's r²SCAN ones. The atoms are those within 4.5 Å of the guest, in Å from it, as r²SCAN relaxed them. The saddle needn't lie beside the lowest form.", "space_group": "F-43m (216)", "conventional_cell_ang": [[5.667, 0.0, 0.0], [0.0, 5.667, 0.0], [0.0, 0.0, 5.667]], "supercell_ang": [[0.0, 0.0, 17.001], [17.001, 0.0, 0.0], [0.0, 17.001, 0.0]], "lowest_form": ["Zr 0.00 0.00 0.00", "Ga 1.57 1.51 -1.56", "Ga 1.57 -1.56 1.50", "Ga -1.48 -1.62 -1.61", "Ga -1.55 1.62 1.62", "As -2.80 0.01 0.01", "As -0.02 0.03 2.86", "As -0.02 2.86 0.03", "As -0.01 -0.02 -2.92", "As -0.01 -2.92 -0.02", "As 2.93 -0.01 0.00"], "highest_saddle": ["Zr 0.00 0.00 0.00", "As 0.88 0.52 2.37", "As -2.37 0.52 -0.88", "As 0.78 -2.37 -0.78", "Ga -0.83 2.34 0.82", "Ga 2.46 -0.90 0.83", "Ga -0.83 -0.90 -2.46", "As 0.74 3.41 -0.74", "Ga 2.15 1.94 -2.15", "As -2.08 -2.22 2.08", "As 3.63 0.56 -0.73", "As 0.73 0.56 -3.63", "Ga -0.69 -0.89 3.63", "Ga -3.63 -0.89 0.69", "Ga -0.70 -3.72 0.70"]}, "notes_on_the_results": {"doubts": ["The search reached its limit of time before it had tried every likely hop, so a lower path is likelier than usual.", "If the spin changes on the way, to 0 unpaired electrons, the barrier in r²SCAN could be as low as 1.20 eV. The crossing between the spins wasn't calculated.", "If the spin changes on the way, to 0 unpaired electrons, the barrier in HSE06 could be as low as 1.32 eV. The crossing between the spins wasn't calculated."]}, "warnings_in_any_run_including_those_set_aside": {"cutoff_below_recommended": "The cutoff of 420 eV is below the recommended 500 eV.", "changed_orbitals": "An atom's p, d or f electrons moved to other orbitals or atoms between two SCF runs.", "changed_spin": "The magnetic moment of an atom or the cell changed by 0.5 Bohr magnetons between two SCF runs.", "neb_electronic_states": "The barrier may be based on energies from two different electronic states.", "neb_end_point": "The last end point has a residual force of 0.0723 eV/Å, so the barrier from this end point is underestimated.", "lost_moment": "An atom or the cell lost its initial magnetic moment."}, "run_times": ["a first look at one charge, with several r²SCAN relaxations side by side, in our DFT code (65 atoms): 1,368 s on 16 vCPUs (AMD EPYC).", "a stretch of the search, which is many r²SCAN relaxations and elastic bands, in our DFT code, 8 runs (65 to 217 atoms): 3,457 to 8,554 s each on 32 vCPUs (AMD EPYC, Intel Xeon).", "r²SCAN single point, in our DFT code, 6 runs (65 atoms): 37 to 342 s each on 16 vCPUs (AMD EPYC).", "a stretch of the search, which is many r²SCAN relaxations and elastic bands, in our DFT code, 4 runs (65 atoms): 4,196 to 6,681 s each on 16 vCPUs (AMD EPYC).", "r²SCAN single point, at the higher cutoff and on the finer mesh, in our DFT code, 3 runs (217 atoms): 705 to 892 s each on 32 vCPUs (AMD EPYC).", "relaxations in r²SCAN and then in HSE06, in our DFT code, 2 runs (65 atoms): 430 to 1,173 s each on 16 vCPUs (AMD EPYC).", "elastic bands in r²SCAN and then in HSE06, with their ends' relaxations, in our DFT code, 4 runs (65 atoms): 2,669 to 6,760 s each on 32 vCPUs (AMD EPYC, Intel Xeon).", "HSE06 single point, in our DFT code, 2 runs (65 atoms): 349 to 923 s each on 16 vCPUs (AMD EPYC).", "r²SCAN single point, at the higher cutoff and on the finer mesh, in our DFT code, 2 runs (217 atoms): 602 to 634 s each on 16 vCPUs (AMD EPYC).", "elastic bands in r²SCAN and then in HSE06, with their ends' relaxations, in our DFT code (65 atoms): 3,144 s on 16 vCPUs (AMD EPYC).", "r²SCAN single points that test a closed shell against spin-polarised states, in our DFT code (217 atoms): 948 s on 32 vCPUs (AMD EPYC).", "r²SCAN and HSE06 single points that test a closed shell against spin-polarised states, in our DFT code, 2 runs (65 atoms): 2,853 to 2,913 s each on 16 vCPUs (AMD EPYC).", "r²SCAN and HSE06 single points that test a closed shell against spin-polarised states, in our DFT code (65 atoms): 2,494 s on 32 vCPUs (Intel Xeon)."]}